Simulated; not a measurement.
{"step": "CH3OH* → CH2OH* + H*", "covered_by": "O*, 15 in the cell, or 13.5 a nm²", "face": "Mo(321)", "about": "Part of a network of reactions for the thermal atomic layer deposition of Mo on itself. The slab was cut from the crystal at rev-vdW-DF2's lattice (a = 3.149 Å), and is 8.2 Å thick, with its lowest 45% of atoms held. It has narrow (110) terraces, between close-packed steps. In rev-vdW-DF2's tests of this slab with Cl, CO and an adatom, a finer k-mesh than the energies' moved an energy of adsorption by up to 0.02 eV (0.9%), a wider cell (where the site was the same) by 0.010 eV (0.5%), and more held layers by 0.007 eV (0.4%), where the percentages are of those energies' mean size.", "method": "Plane-wave PAW DFT in our DFT code. rev-vdW-DF2 made the structures and vibrations, from starts that learned potentials proposed, and r²SCAN+rVV10, optB88-vdW and RPBE are single points on those structures. optB88-vdW is close kin to rev-vdW-DF2, so their agreement shows little. RPBE has no dispersion, so it binds large fragments too weakly, to the slab and to each other. A star marks what is adsorbed. Energies are electronic, with no zero-point energy unless they say so. PET-MAD ran with D3 dispersion. The slab is Mo66, with its lowest 30 atoms held, in a cell of 1.11 nm² by 25 Å, with a dipole correction. Its k-mesh is 2×2 shifted for structures and 3×3 for energies, which are extrapolated from a Gaussian smearing of 0.2 eV. Each energy had a search for lower electronic states. rev-vdW-DF2's also tested for a magnet, and the other methods have spin only where it found one. In a bond or a structure the slab's atoms are marked (s) and the layer's (l), and z is from the slab's highest atom under the layer alone. Atoms count as bonded within 1.22 times the sum of their covalent radii plus 0.1 Å, and hollows of different stacking aren't told apart. Wavenumbers are with the slab held still, so by the reduced mass the stretch of a bond to one of its atoms is too low, by up to about half where that atom is much the lighter. The layer is held still too, so the stretch of a heavy atom's bond to one of its light atoms can be several times too low. The layer's copies are spectators, and whatever the equation names is added to them. Every structure has that same count, which stay whole on the slab but are arranged anew, and its energy is taken against the layer alone, as its own search arranged it, which needn't be the lowest way. What is added can squeeze the spectators into the rest of a small cell, which can cost more than on a wide face at this coverage. Only a metal atom that is added, bare or in a complex, may bond to spectators, and not if one of its ligands is their like. Any other bond to one counts as another species, and so as another step. Whether such a layer would form, or last at a process's temperature, isn't tested here. Each reactant and product is at its lowest found, in a cell of its own with the whole layer.", "the_layer_alone_in_rev-vdW-DF2": {"copies_by_their_bonds": {"O to 3 Mo": 7, "O to 4 Mo": 5, "O to 2 Mo": 3}}, "search": "The learned potential PET-MAD began 18 scans and 40 guesses with the bonds half made, tried tops in 64 further arrangements of the spectators, and refined the lowest. DFT tried 1 of its lowest paths, and a lower one may exist. Moves between sites, of the spectators too, are taken to be faster than the step.", "known_errors": ["Against 15 barriers of small molecules on Ru, Rh, Ir and NiAl, derived from measurements (three are those of functionals that match molecular beams, one of them RPBE), the mean absolute error was 0.41 eV (46% of the mean size) in rev-vdW-DF2, 0.50 (55%) in r²SCAN+rVV10, 0.35 (39%) in optB88-vdW and 0.16 (18%) in RPBE. On average rev-vdW-DF2 put the 7 from the gas 0.56 eV (77%) too low, the 5 splittings on the surface 0.29 eV (31%) too low and the 3 recombinations 0.28 eV (22%) too high. In rev-vdW-DF2, 29 differences between them of over 0.2 eV (0.87 on average) were 58% off, and 86% had the right sign. So rev-vdW-DF2 missed our pass mark (0.2 eV and 25%, with differences under 50% off and 85% right in sign). RPBE met it. Trends between faces are barely tested. No measured case had a halogen, a precursor or a large ligand, or was on Mo or a silicide.", "That check is of clean faces. Among spectators only two values were checked, water's binding among O on Ru and CO's barrier to burning among O on Rh (with 0.44 of a layer, against the measured 0.5), and the mean absolute error was 0.18 eV (20% of the mean size) in rev-vdW-DF2, 0.33 (37%) in r²SCAN+rVV10, 0.18 (21%) in optB88-vdW and 0.27 (30%) in RPBE. These are too few for a pass.", "A lower arrangement may exist. A fragment that is no step's reactant has seldom had such a start.", "Of 161 random states and tops on covered faces, a search twice as long from another seed found one lower by over 0.1 eV for 29 (18%), by 1.12 eV at most, and only a higher one for 25. It found one for 1 of the 2 that had none.", "In 14 random cases with no spin in the narrower cells, VASP's r²SCAN+rVV10 gave the saddles' heights over their two ends within 0.008 eV of this program's on average (1.0% of their mean size), and 0.04 eV at worst."], "outcome": "The top is a saddle that was converged on DFT's forces, with a negative curvature along its mode. DFT relaxations from its two sides gave the structures before and after it. Those could stop at 0.05 eV/Å, so either may be a shelf and no true minimum.", "top_above_the_reactants_eV": {"covered": {"rev-vdW-DF2": 1.22, "r²SCAN+rVV10": 1.27, "optB88-vdW": 1.31, "RPBE": 1.32, "range": "0.10 eV, 8% of their mean size (0.09 eV without RPBE)"}, "clean": {"rev-vdW-DF2": 0.67, "r²SCAN+rVV10": 0.69, "optB88-vdW": 0.75, "RPBE": 0.83}}, "in_rev-vdW-DF2": {"apart": {"CH3OH*": "O to 2 Mo", "CH2OH*": "C to 2 Mo; O to 1 Mo", "H*": "H to 2 Mo"}, "along_the_path": {"before": {"eV_against_the_top_on_the_structures_mesh": -1.06, "parting_C1–H2_Å": 1.1, "bonded": "O to 2 Mo"}, "top": {"eV_against_the_top_on_the_structures_mesh": 0.0, "parting_C1–H2_Å": 1.51, "bonded": "C to 1 Mo; H to 2 Mo; O to 2 Mo"}, "after": {"eV_against_the_top_on_the_structures_mesh": -0.39, "parting_C1–H2_Å": 2.12, "bonded": "C to 1 Mo; H to 2 Mo; O to 1 Mo"}}, "at_the_top": {"bonds_to_the_slab_Å": {"C1–Mo(s)": [2.29], "H2–Mo(s)": [1.81, 2.08], "O5–Mo(s)": [2.48, 2.5]}, "own_bonds_Å": {"C1–H3": 1.09, "C1–H4": 1.09, "C1–O5": 1.44, "O5–H6": 0.99}, "bader_charge_e": -0.06, "bader_charges_e": {"C1": 0.28, "H2": -0.12, "H3": 0.09, "H4": 0.11, "O5": -1.03, "H6": 0.61}, "work_function_eV": {"the_layer_alone": 6.09, "with_it": 5.32}, "wavenumbers_cm-1": "692i 124 160 192 212 482 593 656 914 919 1128 1183 1310 1402 1651 3003 3107 3490", "to_the_nearest_spectators_Å": ["H6–O(l) 2.33", "H2–O(l) 2.80", "O5–O(l) 2.81"], "structure_Å": "C1 0.00 0.00 2.06; H2 -0.98 0.69 1.14; H3 0.25 0.95 2.54; H4 -0.67 -0.65 2.63; O5 1.19 -0.74 1.75; H6 1.94 -0.11 1.58; Mo(s) -0.34 -0.39 -0.17; Mo(s) -2.33 1.49 -0.21; Mo(s) 1.72 -2.31 -0.12; O(l) 3.11 -0.68 -0.35; O(l) -0.84 3.03 -0.38; O(l) 2.89 -2.92 1.26"}}, "doubts": ["The barrier to getting through the layer from the gas has no estimate here, and may be what limits this step."], "notes_on_the_results": {"doubts": ["The top is taken against the reactant's rearranged layer too."]}, "run_times": ["a search for a fragment's layers with the learned potential PET-MAD (92 atoms): 1,956 s on 16 vCPUs (AMD EPYC).", "anneals by molecular dynamics, and relaxations with a learned potential, and not DFT (81 atoms): 141 s on one shared H100.", "relaxations with a learned potential, and not DFT (81 atoms): 2 s on one shared H100.", "rev-vdW-DF2 relaxation of a slab in our DFT code, 5 runs (81 atoms): 82 to 182 s each on 16 vCPUs (AMD EPYC, Intel Xeon).", "rev-vdW-DF2 single point on a slab in our DFT code, with a search for lower electronic states, 5 runs (81 to 87 atoms): 31 to 520 s each on 16 vCPUs (AMD EPYC, Intel Xeon).", "a search for a fragment's poses with the learned potential PET-MAD (72 atoms): 202 s on 16 vCPUs (Intel Xeon).", "a search for a step's saddles with the learned potential PET-MAD, 2 runs (72 to 87 atoms): 658 to 1,007 s each on 16 vCPUs (AMD EPYC).", "a search for a fragment's poses among spectators with the learned potential PET-MAD (87 atoms): 704 s on 16 vCPUs (Intel Xeon).", "rev-vdW-DF2 search for a saddle and its ends in our DFT code, with the learned potential PET-MAD choosing the steps (87 atoms): 757 s on 16 vCPUs (AMD EPYC).", "r²SCAN+rVV10 single point on a slab in our DFT code, with a search for lower electronic states, 3 runs (81 to 87 atoms): 179 to 269 s each on 16 vCPUs (AMD EPYC, Intel Xeon).", "optB88-vdW single point on a slab in our DFT code, with a search for lower electronic states, 3 runs (81 to 87 atoms): 66 to 146 s each on 16 vCPUs (AMD EPYC, Intel Xeon).", "RPBE single point on a slab in our DFT code, with a search for lower electronic states, 3 runs (81 to 87 atoms): 50 to 78 s each on 16 vCPUs (AMD EPYC, Intel Xeon).", "rev-vdW-DF2 force constants of an adsorbate by finite differences in our DFT code (87 atoms): 936 s on 16 vCPUs (Intel Xeon)."]}